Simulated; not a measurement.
{"formula": "NaNd2OsO6", "space_group": "P2_1/c", "property": "band gap and magnetic moments under pressure", "method": {"name": "r²SCAN, from cells of slightly less and more volume with the shape and atoms relaxed, at 0 K", "program": "our DFT code", "known_error": "In our tests of r²SCAN on nine mostly stiff crystals without moments, the gap's dE/d ln V was on average 1.0 eV from the measured one and its dE/dP 7 meV per GPa, though a soft crystal's error per GPa can be many times that, and those tests say nothing of a magnet's slopes; none of those tests used our PAW files with 4f in the core."}, "notes": ["With 4f held in the core, the band edges are those of the other electrons, and the real crystal may have a 4f level between them.", "The slopes leave out spin–orbit coupling, which can change them.", "The remaining notes are on the crystal's structure and ground state.", "Nd is calculated as trivalent, with its 4f electrons held in the core, so their moment and levels are left out. Its PAW file is pslibrary's, regenerated with an added f projector that was set by agreement with VASP.", "With spin–orbit coupling a gap in r²SCAN is usually too narrow, so it needn't be nearer the real one than the gap without.", "The ground state's values with spin–orbit coupling are our DFT code's without it, plus the changes that VASP finds in r²SCAN, since our DFT code can't add it with our PAW files that hold 4f electrons in the core.", "The magnetic orders were compared without spin–orbit coupling, which is strong on Os, and can change which is lowest.", "r²SCAN can choose the wrong magnetic order, or give one to a crystal that really has none."], "caution": "The crystal's structure or ground state is in some doubt; see the notes after the results.", "structure": {"cell": {"a": 5.52, "b": 5.935, "c": 9.6, "beta": 124.08}, "sites": [["Na", "2a", 0, 0, 0], ["Nd", "4e", 0.2259, 0.0716, 0.7471], ["Os", "2d", 0.5, 0, 0.5], ["O", "4e", 0.1564, 0.1742, 0.4486], ["O", "4e", 0.2678, 0.7189, 0.433], ["O", "4e", 0.3864, 0.0481, 0.2684]], "relaxed_in": "r²SCAN", "starting_structure": "a measured one from the Crystallography Open Database"}, "values": {"gap_slope_with_pressure_meV_per_GPa": -12.4, "gap_slope_with_log_volume_eV": 1.55, "least_direct_gap_slope_with_log_volume_eV": 1.95, "log_moment_slope_with_log_volume": 0.08, "hydrostatic_bulk_modulus_GPa": 125}, "ground_state": {"method": "r²SCAN", "program": "our DFT code", "energy_above_hull_meV_per_atom": 0, "band_gap_eV": 1.45, "band_gap_with_spin_orbit_eV": 1.33, "magnetic_order_without_4f_moments": "antiferromagnetic"}, "notes_on_the_results": {"notes": ["With 2% less and more volume (steps of 0.02 in ln V), and the shape and atoms relaxed, in the same magnetic order, the pressure changes by +2.64 and −2.36 GPa, which is a bulk modulus of 125 GPa. Each 1% of volume changes a by 0.36%, b by 0.24% and c by 0.39%, and the angles too.", "The r²SCAN gap changes by −31 meV when squeezed and by +31 meV when stretched, so dE/d ln V is 1.55 eV and dE/dP is −12.4 meV per GPa.", "The least direct gap changes by −40 meV when squeezed and by +38 meV when stretched, so its dE/d ln V is 1.95 eV and its dE/dP is −15.6 meV per GPa.", "The integral of the spin density's size, which is 0.30 μB per atom, changes by −0.17% when squeezed and by +0.16% when stretched, so d ln m/d ln V is 0.08.", "The remaining notes are on the crystal's structure and ground state.", "The ground state's band edges weren't searched for again with spin–orbit coupling, so its gap with that may be too wide.", "Without a U, the gap in r²SCAN of a compound with moments on an open d shell can be several times too narrow."]}, "run_times": {"this_property": ["Our DFT code, r²SCAN relaxation in a fixed cell, 9 runs (20 atoms, 150 k-points, spin-polarised): from 32 s (2 steps) to 79 s (3 steps) on 16 vCPUs (AMD EPYC), summing to 8.5 min.", "Our DFT code, r²SCAN single point with band energies, 3 runs (20 atoms, 150 k-points, bands at 83 k-points, spin-polarised): 30 to 38 s each on 16 vCPUs (AMD EPYC), summing to 1.8 min.", "Together these used 2.7 vCPU-hours."]}}